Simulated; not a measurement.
{"fragment": "SiBr3CH3", "formula": "SiCH3Br3", "face": "C54-TiSi₂(111)", "about": "Part of a network of reactions for the thermal atomic layer deposition of TiSi2 on itself. The slab was cut from the crystal at rev-vdW-DF2's lattice (a = 4.805, b = 8.267, c = 8.541 Å), and is 6.9 Å thick, with its lowest 42% of atoms held and Si outermost. In rev-vdW-DF2 it had the lowest surface energy of 26 endings of 9 low-index faces that aren't polar, each in its smallest cell, at chemical potentials midway between those of the film's equilibria with its two neighbouring solids. In rev-vdW-DF2's tests of this slab with Cl, CO and an adatom, a finer k-mesh than the energies' moved an energy of adsorption by up to 0.01 eV (1.1%), a wider cell (where the site was the same) by 0.006 eV (0.5%), and more held layers by 0.04 eV (3.5%), where the percentages are of those energies' mean size. The film is taken to be this form of the crystal, though it may grow in another, or be amorphous.", "method": "Plane-wave PAW DFT. rev-vdW-DF2 made the structures and vibrations, from starts that learned potentials proposed, and r²SCAN+rVV10, optB88-vdW and RPBE are single points on those structures. optB88-vdW is close kin to rev-vdW-DF2, so their agreement shows little, and RPBE has no dispersion, so it binds large fragments too weakly. A star marks what is adsorbed. Each fragment is alone in its cell on a clean face, where a film that grows is crowded and rough. Energies are electronic, with no zero-point energy unless they say so. The slab is Ti24Si48, with its lowest 30 atoms held, in a cell of 1.36 nm² by 25 Å, with a dipole correction. Its k-mesh is 2×2 shifted for structures and 3×3 for energies, which are extrapolated from a Gaussian smearing of 0.2 eV. Each energy had a search for lower electronic states. rev-vdW-DF2's also tested for a magnet, and the other methods have spin only where it found one. Free molecules and solids were relaxed in rev-vdW-DF2 too, in cells and meshes of their own, and each method has one cutoff for them and the slab. Atoms count as bonded within 1.22 times the sum of their covalent radii plus 0.1 Å, and hollows of different stacking aren't told apart. Wavenumbers are with the slab held still, so by the reduced mass the stretch of a bond to one of its atoms is too low, by up to about half where that atom is much the lighter.", "search": "The learned potential PET-MAD relaxed 112 starts, which were made by bringing the free molecule down onto the face, so a form that lies behind a barrier isn't among them. It then tried 96 changes to the lowest. Another learned potential relaxed 144 more starts. DFT relaxed 5 of the proposed structures.", "known_errors": ["Against 9 binding energies of H, O and small molecules on Ru, Rh and Ir, derived from measurements, the mean absolute error was 0.33 eV (29% of the mean size) in rev-vdW-DF2, 0.49 (43%) in r²SCAN+rVV10, 0.33 (29%) in optB88-vdW and 0.29 (25%) in RPBE. In rev-vdW-DF2, all of them were too strong. RPBE's error is mostly that of NH₃ and two alkanes, which it binds too weakly or not at all. In rev-vdW-DF2, 7 differences between them of over 0.2 eV (0.61 on average) were 25% off, and 100% had the right sign. So rev-vdW-DF2 missed our pass mark (0.2 eV and 25%, with differences under 50% off and 85% right in sign). Trends between faces are barely tested. No measured case had a halogen, a precursor or a large ligand, or was on Mo or a compound.", "A random 75 early fragments were searched again, about three times as hard and from another seed. In rev-vdW-DF2 that found a state over 0.1 eV lower (3% of a mean formation energy) in 6 of them, by at most 0.8 eV. The larger ones among them had had about 50 to 65 starts on PET-MAD, where later ones have 112."], "adsorption_energy_eV": {"reaction": "SiBr3CH3(g) → SiBr3CH3*", "rev-vdW-DF2": -0.47, "r²SCAN+rVV10": -0.48, "optB88-vdW": -0.6, "RPBE": 0.26, "range": "0.86 eV, 190% of their mean size (0.13 eV without RPBE)", "signs": "differ, but only by RPBE's"}, "formation_energy_eV": {"reaction": "CH4(g) + SiH4(g) + 3 HBr(g) → SiBr3CH3* + 4 H2(g)", "rev-vdW-DF2": -2.72, "r²SCAN+rVV10": -2.83, "optB88-vdW": -2.92, "RPBE": -1.6, "range": "1.32 eV, 52% of their mean size (0.20 eV without RPBE)", "signs": "agree"}, "desorption": {"about": "Whole, by detailed balance with an ideal gas, assuming that every collision sticks with no barrier, on 15 sites a nm². It may react sooner. The adsorbate's atoms vibrate harmonically on a rigid slab, with imaginary modes and those under 50 cm⁻¹ raised to that, which understates the entropy of what is loosely bound.", "°C": [200, 300, 400], "rev-vdW-DF2_zero_point_change_on_adsorbing_eV": 0.02, "free_energy_of_adsorption_at_10_Pa_eV": {"rev-vdW-DF2": [0.83, 1.09, 1.34], "r²SCAN+rVV10": [0.82, 1.08, 1.33], "optB88-vdW": [0.71, 0.96, 1.22]}, "log10_rate_constant_per_s": {"rev-vdW-DF2": [12.5, 13.2, 13.6], "r²SCAN+rVV10": [12.4, 13.1, 13.6], "optB88-vdW": [11.2, 12.1, 12.7], "range": [1.3, 1.1, 0.9]}, "unbound_at_this_structure_or_too_weakly_bound_for_a_rate_in": ["RPBE"]}, "in_rev-vdW-DF2": {"bonded": "no bond to the slab", "bonds_to_the_slab_Å": "none, and the nearest contact is 3.83 Å", "own_bonds_Å": {"C1–H2": 1.1, "C1–H3": 1.1, "C1–H4": 1.1, "C1–Si5": 1.85, "Si5–Br6": 2.23, "Si5–Br7": 2.23, "Si5–Br8": 2.23}, "bader_charge_e": -0.03, "bader_charges_e": {"C1": -0.73, "H2": 0.04, "H3": 0.04, "H4": 0.04, "Si5": 2.56, "Br6": -0.66, "Br7": -0.67, "Br8": -0.66}, "work_function_eV": {"clean": 4.68, "with_it": 4.12}, "largest_move_of_a_slab_atom_Å": 0.01, "wavenumbers_cm-1": "10 14 16 24 26 29 96 97 147 168 171 181 299 434 435 718 788 789 1239 1398 1398 2953 3041 3041", "structure_Å": "C1 0.00 0.00 5.66; H2 0.05 1.01 6.09; H3 -0.90 -0.51 6.04; H4 0.89 -0.57 5.97; Si5 -0.07 0.10 3.81; Br6 1.75 1.12 3.03; Br7 -0.17 -1.94 2.93; Br8 -1.86 1.25 3.17"}, "run_times": ["a search for a fragment's poses with the learned potential PET-MAD (80 atoms): 573 s on 16 vCPUs (AMD EPYC).", "relaxations with a learned potential, and not DFT (80 atoms): 22 s on one shared H100.", "rev-vdW-DF2 relaxation of a slab, 6 runs (72 to 80 atoms): 25 to 172 s each on 16 vCPUs (AMD EPYC).", "rev-vdW-DF2 single point on a slab, with a search for lower electronic states, 3 runs (72 to 80 atoms): 14 to 338 s each on 16 vCPUs (AMD EPYC).", "r²SCAN+rVV10 single point on a slab, with a search for lower electronic states, 2 runs (72 to 80 atoms): 85 to 132 s each on 16 vCPUs (AMD EPYC).", "optB88-vdW single point on a slab, with a search for lower electronic states, 2 runs (72 to 80 atoms): 27 to 76 s each on 16 vCPUs (AMD EPYC).", "RPBE single point on a slab, with a search for lower electronic states, 2 runs (72 to 80 atoms): 19 to 46 s each on 16 vCPUs (AMD EPYC).", "rev-vdW-DF2 force constants of an adsorbate by finite differences in the DFT code, 2 runs (80 atoms): 372 to 467 s each on 16 vCPUs (AMD EPYC)."]}